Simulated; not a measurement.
{"formula": "ZrTiRh2", "space_group": "P4/mmm", "property": "electric field gradients and quadrupole couplings", "method": {"name": "r²SCAN", "program": "dft", "known_error": "In our tests on 74 crystals, 83 quadrupole couplings of various elements lay typically 10% from the measured ones, and within 25% four times in five, though small ones can be far off."}, "notes": ["The gradients are for atoms at rest. Vzz is the tensor's principal value of largest size. A coupling is the size of eQVzz/h, for the isotope's tabulated quadrupole moment Q (Stone, IAEA, INDC(NDS)-0833, 2021)."], "caution": "Some of these results are doubtful; see the notes after them.", "values": {"sites": {"Zr": {"Vzz_1e21_V_per_m2": -7.15, "asymmetry": 0.0, "isotope": "91Zr", "quadrupole_coupling_size_MHz": 30.4, "highest_NQR_line_MHz": 9.12}, "Ti": {"Vzz_1e21_V_per_m2": 0.98, "asymmetry": 0.0, "Vzz_axis": "along c", "isotope": "49Ti", "quadrupole_coupling_size_MHz": 5.85, "highest_NQR_line_MHz": 1.25}, "Rh": {"Vzz_1e21_V_per_m2": -4.11, "asymmetry": 0.0}}}, "structure": {"cell": {"a": 3.017, "c": 7.065}, "sites": [["Zr", "1a", 0, 0, 0], ["Ti", "1b", 0, 0, 0.5], ["Rh", "2h", 0.5, 0.5, 0.2844]], "relaxed_in": "r²SCAN", "starting_structure": "a calculated one from the Alexandria database"}, "ground_state": {"method": "r²SCAN", "program": "dft", "energy_above_hull_meV_per_atom": 55, "magnetic_order": "none"}, "notes_on_the_results": {"notes": ["At Zr and Rh, a coarser mesh of k-points may change the gradient by up to a quarter, or by 0.04 × 10²¹ V/m² where it is small.", "The remaining notes are on the crystal's structure and ground state.", "The crystal lies 55 meV per atom above another structure of this formula, one built by analogy with a form of HfZrRh₂, in space group Cmcm."]}, "run_times": {"this_property": ["r²SCAN single point with electric field gradients (4 atoms, 14,872 k-points): 15 s on 16 vCPUs (AMD EPYC).", "r²SCAN single point with electric field gradients (4 atoms, 5,776 k-points): 39 s on 4 vCPUs (Intel Xeon).", "Together these used 6.6 vCPU-minutes."]}}